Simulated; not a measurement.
{"formula": "CsPbNpO6", "space_group": "Imma", "property": "orbital make-up of the electronic states", "method": {"name": "r²SCAN, with Löwdin's projections of the states", "program": "our DFT code", "known_error": "In our tests on 61 crystals, our DFT code and VASP agreed within 0.05 eV on a centre and 1 point on a share nine times in ten, but another choice of orbitals often changes a share by 10 to 60% of itself, and typically moves a centre by 0.1 eV, or by 0.3 for an early metal's d and 0.7 for a metal's p."}, "notes": ["Our DFT code projects the states on free atoms' orbitals, made orthogonal by Löwdin's method, and our own script averages over energy, so counts and shares are approximate.", "A shell's centre is the mean energy of the middle 80% of its filled states, over all its element's atoms, and its marks are the means around their 10% and 90% points. Its count includes its share of the bonds, so a formally empty shell has one too.", "What a shell has below the lowest energy that is counted, as in the 2s bands of N, O and F, is left out, so its count can be short.", "Energies are from the valence-band top, and states are counted down to −12 eV, or −17 for Cs 5p and Pb 6s. A shell may have gaps between its marks, so its centre is a mean and needn't be a level. Weight in a distant band can pull a mark far out, and the centre too.", "In reality the 5f states of Np are much changed by spin–orbit coupling and by correlation, which are left out, so their figures are only a rough guide.", "The shares of the highest filled and the lowest empty state are means over any states that are degenerate with them. Those within 0.3 eV can differ, since a flatter band nearby can outweigh that state.", "The rest of the states lies in shells that aren't named, such as most elements' outer s, or in no orbital, as between the atoms. Most metals' empty p shells aren't projected on, so their neighbours' counts and shares take in part of that weight.", "The empty d shell of Cs isn't projected on, so the other atoms' shares take in part of that weight.", "The d shell of Np is wide enough to take in part of the neighbours' states, so its weight in the filled states can be too high.", "These states are calculated without spin–orbit coupling, which would split Cs 5p and Pb 6p.", "The remaining notes are on the crystal's structure and ground state.", "The ground state's two gaps alone don't show whether spin–orbit coupling has inverted the bands.", "Where empty 5f levels set the gap, that in r²SCAN can be far narrower than a hybrid functional's, and we haven't tested it against measurement.", "With spin–orbit coupling a gap in r²SCAN is usually too narrow, unless the bands are inverted, so it needn't be nearer the real one than the gap without."], "structure": {"cell": {"a": 7.471, "b": 8.057, "c": 11.13}, "sites": [["Cs", "4e", 0, 0.25, 0.6129], ["Pb", "4c", 0.25, 0.25, 0.25], ["Np", "4a", 0, 0, 0], ["O", "4e", 0, 0.25, 0.3315], ["O", "4e", 0, 0.25, 0.9455], ["O", "16j", 0.185, 0.0512, 0.1184]], "relaxed_in": "r²SCAN", "starting_structure": "a calculated one from the Alexandria database"}, "values": {"filled_shells": {"Cs 5p": {"electrons_per_atom": 6.0, "centre_eV": -6.51, "lower_mark_eV": -6.6, "upper_mark_eV": -6.3}, "Pb 6s": {"electrons_per_atom": 1.0, "centre_eV": -6.83, "lower_mark_eV": -11.1, "upper_mark_eV": -4.0}, "Pb 6p": {"electrons_per_atom": 0.8, "centre_eV": -3.43, "lower_mark_eV": -4.7, "upper_mark_eV": -1.2}, "Np 6d": {"electrons_per_atom": 1.7, "centre_eV": -3.27, "lower_mark_eV": -4.8, "upper_mark_eV": -2.0}, "Np 5f": {"electrons_per_atom": 3.5, "centre_eV": -2.07, "lower_mark_eV": -3.3, "upper_mark_eV": -0.6}, "O 2p": {"electrons_per_atom": 4.6, "centre_eV": -2.01, "lower_mark_eV": -4.1, "upper_mark_eV": -0.4}}, "shares_within_0.3_eV_of_the_valence_band_top_percent": {"O 2p": 83, "Np 5f": 9, "the rest": 8}, "shares_within_0.3_eV_of_the_conduction_band_bottom_percent": {"Np 5f": 99}, "shares_of_the_highest_filled_state_percent": {"O 2p": 82, "Np 5f": 11, "the rest": 7}, "shares_of_the_lowest_empty_state_percent": {"Np 5f": 99}}, "ground_state": {"method": "r²SCAN", "program": "our DFT code", "energy_above_hull_meV_per_atom": 72, "magnetic_order": "none"}, "notes_on_the_results": {"notes": ["The highest energy at which Cs 5p holds most of the states is −6.31 eV, with no empty range between that and the next filled states."]}, "run_times": {"this_property": ["Our DFT code, r²SCAN single point with density of states (18 atoms, 5×5×5 k-mesh, 10×10×10 k-mesh for the density of states): 64 s on 16 vCPUs (Intel Xeon)."]}}